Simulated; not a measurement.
{"formula": "CeRu4As12", "space_group": "Im-3", "property": "relaxed structure and formation energy", "method": {"name": "r²SCAN", "program": "dft", "known_error": "On compounds other than oxides and halides in our tests, it missed measured formation enthalpies by 0.06 eV per atom and volumes by 1.6% on average."}, "notes": ["A learned potential took the relaxation's first steps, and DFT finished it. No distortion of lower symmetry was looked for, except any that an order of spins or orbitals brings, so the crystal may be unstable against one.", "The hull is built from a list of measured and predicted phases of these elements, in the same method. Most of those were relaxed by a learned potential and then loosely by DFT, which in a few left the potential's cell as it was.", "In our tests the cohesive energies of 22 transition metals missed by 0.4 eV per atom on average, and a compound carries its elements' errors in proportion.", "The formation energy is relative to fcc Ce, hcp Ru and black As (not its usual form).", "Our list of phases has no other structure of this formula, so none was compared.", "r²SCAN leaves the 4f electron of trivalent Ce at the Fermi level, which can make an insulator a metal. A partly filled 4f shell has several states in r²SCAN, and a calculation can end in one that is up to 0.1 eV per atom above the lowest.", "r²SCAN can give a metal moments that are too large, or that the real one lacks, and can choose the wrong order.", "The moment on Ce is the spin alone, without the orbital moment, which opposes the spin and is usually larger."], "caution": "Some of these results are doubtful; see the notes after them.", "values": {"formation_energy_eV_per_atom": -0.548, "energy_above_hull_meV_per_atom": 0, "cohesive_energy_eV_per_atom": 4.29, "band_gap_eV": 0.0, "states_at_fermi_level_per_eV_per_atom": 0.05, "unenhanced_sommerfeld_coefficient_mJ_per_K2_per_mol_of_atoms": 0.12, "density_g_per_cm3": 7.73, "volume_Å3_per_atom": 18.25, "magnetic_order": "antiferromagnetic", "kind_of_order_is_decided_in_this_method": true, "net_moment_μB_per_formula_unit": 0.0, "dimensions_of_bonding": 3, "is_polar": false, "nearest_neighbours_Å": {"Ru–As": 2.45, "Ce–As": 3.24}, "neighbours": {"Ce": "12 As at 3.24 Å [distorted CeAs₁₂ icosahedron]", "Ru": "6 As at 2.45 Å [RuAs₆ octahedron, angles 83 to 97°]", "As": "2 Ru at 2.45 Å, 2 As at 2.55 and 2.58 Å and 1 Ce at 3.24 Å"}, "shortest_distances_of_other_pairs_Å": {"Ce–Ru": 3.69}, "lowest_mixture_of_other_formulas": [{"formula": "RuAs2", "space_group": "Pnnm", "share_of_atoms": 0.706, "formation_energy_eV_per_atom": -0.451, "structure_is_from": "the Materials Project"}, {"formula": "As", "share_of_atoms": 0.176}, {"formula": "CeAs", "space_group": "Fm-3m", "share_of_atoms": 0.118, "formation_energy_eV_per_atom": -1.752, "structure_is_from": "the Materials Project"}], "energy_above_that_mixture_meV_per_atom": -23}, "measured": ["Measured: optical gap 0.1 eV (filled skutterudite, optical)."], "structure": {"cell": {"a": 8.529}, "sites": [["Ce", "2a", 0, 0, 0], ["Ru", "8c", 0.25, 0.25, 0.25], ["As", "24g", 0, 0.1493, 0.3489]], "relaxed_in": "r²SCAN", "before_relaxation": {"source": "a calculated one from the Materials Project", "space_group": "Im-3", "cell": {"a": 8.531}, "sites": [["Ce", "2a", 0, 0, 0], ["Ru", "8c", 0.25, 0.25, 0.25], ["As", "24g", 0, 0.1495, 0.3486]]}}, "notes_on_the_results": {"notes": ["The states at the Fermi level are averaged over about 0.1 eV. Its bands overlap so little that this average may be what gives it most of them, so they and the Sommerfeld coefficient are only rough.", "Through its 12 As, Ce shares faces with 8 Ru. Through its 6 As, Ru shares faces with 2 Ce, and corners with 6 Ru (Ru–As–Ru 121°).", "The relaxed crystal is itself among the listed phases, one from the Materials Project, and the Materials Project or the COD lists a sample in its space group.", "Any gap is under 0.05 eV, as the valence and conduction bands touch or nearly do. They are at most 0.03 eV apart.", "Its bands, in r²SCAN, touch or overlap only slightly, and that functional can close a real gap."]}, "run_times": {"relaxation_and_ground_state": ["r²SCAN single point, 2 runs (17 atoms): 35 s (6×6×6 k-mesh, light settings) and 2.0 min (3×3×3 k-mesh, spin-polarised) on 4 vCPUs (AMD EPYC).", "r²SCAN single point, 5 runs (spin-polarised): from 55 s (17 atoms, 6×6×6 k-mesh, light settings) to 4.2 min (34 atoms, 128 k-points) on 16 vCPUs (AMD EPYC), summing to 9.1 min.", "r²SCAN single point (34 atoms, 108 k-points, spin-polarised, light settings): 30 min on 32 vCPUs (Intel Xeon).", "r²SCAN relaxation (17 atoms, 5×5×5 k-mesh, spin-polarised, 5 steps): 96 s on 16 vCPUs (AMD EPYC).", "r²SCAN single point with band energies, 2 runs (34 atoms, 128 k-points, spin-polarised): 2.3 min (bands at 7 k-points) and 2.7 min (bands at 35 k-points) on 16 vCPUs (AMD EPYC).", "Together these used 20 vCPU-hours."]}}